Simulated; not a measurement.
{"formula": "Ti2Pt2GaAl", "space_group": "P-6m2", "property": "Bader charges", "method": {"name": "r²SCAN, with Bader's analysis of the density", "program": "our DFT code", "known_error": "In our tests on over 100 crystals, our DFT code's and VASP's mean charges of an element differed by 0.01 e in the median, and by about 0.3 e at most, in perchlorates, where our DFT code's match a calculation with all the electrons."}, "notes": ["Sites are numbered by element in the order of the structure's list, and are given only where an element's atoms differ by 0.05 e or more.", "A Bader charge is not an oxidation state: in a salt it's usually smaller, and in an alloy it also counts how the atoms share the space.", "Our own script averages the atoms' charges, and gives any maximum of the density on a bond between two like atoms of a non-metal or metalloid to those atoms.", "Electrons between the atoms, as in an electride, count as an atom's unless the density has a maximum there.", "The values leave out spin–orbit coupling.", "The remaining notes are on the crystal's structure and ground state.", "r²SCAN can give a metal moments that are too large, or that the real one lacks, and can choose the wrong order."], "structure": {"cell": {"a": 4.38, "c": 5.526}, "sites": [["Ti", "2g", 0, 0, 0.2562], ["Pt", "1c", "1/3", "2/3", 0], ["Pt", "1f", "2/3", "1/3", 0.5], ["Ga", "1d", "1/3", "2/3", 0.5], ["Al", "1e", "2/3", "1/3", 0]], "relaxed_in": "r²SCAN", "starting_structure": "a calculated one from the Open Quantum Materials Database"}, "values": {"mean_charges_e": {"Ti": 1.36, "Pt": -2.36, "Ga": 0.26, "Al": 1.74}, "charges_of_unlike_sites_e": {"Pt1": -2.8, "Pt2": -1.93}, "mean_basin_volumes_Å3": {"Ti": 10.4, "Pt": 25.6, "Ga": 12.9, "Al": 6.9}}, "ground_state": {"method": "r²SCAN", "program": "our DFT code", "energy_above_hull_meV_per_atom": 13, "magnetic_order": "antiferromagnetic"}, "run_times": {"this_property": ["Our DFT code, r²SCAN single point with Bader charges (12 atoms, 720 k-points, spin-polarised): 47 s on 16 vCPUs (AMD EPYC)."]}}